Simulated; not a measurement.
{"formula": "La3YS6", "space_group": "R-3", "property": "Bader charges", "method": {"name": "r²SCAN+rVV10, with Bader's analysis of the density", "program": "our DFT code", "known_error": "In our tests on over 100 crystals, our DFT code's and VASP's mean charges of an element differed by 0.01 e in the median, and by about 0.3 e at most, in perchlorates, where our DFT code's match a calculation with all the electrons."}, "notes": ["A Bader charge is not an oxidation state: in a salt it's usually smaller, and in an alloy it also counts how the atoms share the space.", "Our own script averages the atoms' charges, and gives any maximum of the density on a bond between two like atoms of a non-metal or metalloid to those atoms.", "The remaining notes are on the crystal's structure and ground state.", "The gap in r²SCAN+rVV10 is typically 20 to 30% too narrow, by our tests."], "structure": {"cell": {"a": 11.959, "c": 13.935}, "sites": [["La", "18f", 0.0475, 0.2698, 0.2012], ["Y", "3a", 0, 0, 0], ["Y", "3b", 0, 0, 0.5], ["S", "18f", 0.0242, 0.2083, 0.4003], ["S", "18f", 0.0308, 0.1909, 0.8807]], "relaxed_in": "r²SCAN+rVV10", "starting_structure": "a calculated one from the Alexandria database"}, "values": {"mean_charges_e": {"La": 1.96, "Y": 2.04, "S": -1.32}, "mean_basin_volumes_Å3": {"La": 22.2, "Y": 14.3, "S": 34.4}}, "ground_state": {"method": "r²SCAN+rVV10", "program": "our DFT code", "energy_above_hull_meV_per_atom": 64, "magnetic_order": "none"}, "run_times": {"this_property": ["Our DFT code, r²SCAN+rVV10 single point with Bader charges (20 atoms, 81 k-points): 20 s on 16 vCPUs (AMD EPYC)."]}}